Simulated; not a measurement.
{"formula": "Zn2SiTe4", "space_group": "P-42m", "property": "relaxed structure and formation energy", "method": {"name": "r²SCAN+rVV10", "program": "dft", "known_error": "On layered crystals in our tests, it missed measured formation enthalpies by 0.08 eV per atom and volumes by 1.9% on average. Its competing phases and elements may have used any of our builds. Put on one zero, their energies agreed within 0.13 meV per atom in nine of ten, but about one magnetic run in fifty ended in another state."}, "notes": ["A learned potential took the relaxation's first steps, and DFT finished it. No distortion of lower symmetry was looked for, except any that an order of spins or orbitals brings, so the crystal may be unstable against one.", "The hull is built from a list of measured and predicted phases of these elements, in the same method. Most of those were relaxed by a learned potential and then loosely by DFT, which in a few left the potential's cell as it was.", "The formation energy is relative to hcp Zn, diamond Si and trigonal Te.", "Our list of phases has no other structure of this formula, so none was compared."], "caution": "Some of these results are doubtful; see the notes after them.", "structure": {"cell": {"a": 6.43, "c": 5.267}, "sites": [["Zn", "2e", 0.5, 0, 0], ["Si", "1a", 0, 0, 0], ["Te", "4n", 0.2324, 0.2324, 0.2662]], "relaxed_in": "r²SCAN+rVV10", "before_relaxation": {"source": "a calculated one from the Alexandria database", "space_group": "P-42m", "cell": {"a": 6.477, "c": 6.014}, "sites": [["Zn", "2e", 0.5, 0, 0], ["Si", "1a", 0, 0, 0], ["Te", "4n", 0.2282, 0.2282, 0.2411]]}}, "values": {"formation_energy_eV_per_atom": -0.218, "energy_above_hull_meV_per_atom": 123, "cohesive_energy_eV_per_atom": 2.82, "band_gap_eV": 0.08, "gap_is_direct": true, "least_direct_gap_eV": 0.08, "density_g_per_cm3": 5.1, "volume_Å3_per_atom": 31.11, "magnetic_order": "none", "formation_energy_with_spin_orbit_eV_per_atom": -0.21, "band_gap_with_spin_orbit_eV": 0.0, "states_at_fermi_level_with_spin_orbit_per_eV_per_atom": 0.007, "dimensions_of_bonding": 2, "is_polar": false, "nearest_neighbours_Å": {"Si–Te": 2.54, "Zn–Te": 2.68}, "neighbours": {"Zn": "4 Te at 2.68 Å and 2 Si at 3.21 Å [ZnTe₄ tetrahedron, angles 100 to 117°]", "Si": "4 Te at 2.54 Å and 4 Zn at 3.21 Å [SiTe₄ tetrahedron]", "Te": "1 Si at 2.54 Å and 2 Zn at 2.68 Å"}, "lowest_mixture_of_other_formulas": [{"formula": "ZnTe", "space_group": "F-43m", "share_of_atoms": 0.571, "formation_energy_eV_per_atom": -0.534, "structure_is_from": "the Materials Project"}, {"formula": "SiTe2", "space_group": "P2_1/c", "share_of_atoms": 0.429, "formation_energy_eV_per_atom": -0.082, "structure_is_by_analogy": true}], "energy_above_that_mixture_meV_per_atom": 123}, "notes_on_the_results": {"notes": ["The values with spin–orbit coupling rest on a further run, with no atom moved. All the others leave it out. The states at the Fermi level that it has with the coupling are averaged over about 0.1 eV, and the mesh of k-points doesn't resolve so few.", "With a gap as narrow as this crystal's, r²SCAN+rVV10 can put the wrong valley lowest, as it does in Ge.", "Through its 4 Te, Zn shares edges with 2 Si, and corners with 4 Zn (Zn–Te–Zn 116°). Through its 4 Te, Si shares edges with 4 Zn.", "The strongest bonds, judged by their lengths, form layers, and the shortest contact between those is Te–Te at 3.87 Å.", "No lower state came from starting with parallel spins.", "The band gap is direct, at Γ.", "With spin–orbit coupling any gap is at most 0.05 eV.", "In r²SCAN+rVV10, a gap as narrow as this crystal's is often half the real one, or less."]}, "run_times": {"relaxation_and_ground_state": ["The learned potential PET-MAD, first guess at the structure, which DFT may not use (7 atoms): 15 s on 4 vCPUs (AMD EPYC).", "r²SCAN+rVV10 single point, 5 runs (7 atoms): from 8 s (144 k-points, light settings) to 15 s (144 k-points, spin-polarised, light settings) on 4 vCPUs (AMD EPYC), summing to 57 s.", "r²SCAN+rVV10 relaxation, 2 runs (7 atoms): 14 s (160 k-points, 2 steps) and 20 s (5×5×5 k-mesh, 8 steps) on 4 vCPUs (AMD EPYC).", "r²SCAN+rVV10 relaxation (7 atoms, 384 k-points, 2 steps): 10 s on 16 vCPUs (AMD EPYC).", "r²SCAN+rVV10 single point with band energies (7 atoms, 200 k-points, bands at 118 k-points): 19 s on 16 vCPUs (Intel Xeon).", "r²SCAN+rVV10 single point with band energies (7 atoms, 200 k-points, bands at 3 k-points): 13 s on 4 vCPUs (AMD EPYC).", "r²SCAN+rVV10+SOC single point with band energies (7 atoms, 175 k-points, bands at 11 k-points): 9 s on 16 vCPUs (AMD EPYC).", "r²SCAN+rVV10+SOC single point with density of states (7 atoms, 108 k-points, 864-point k-mesh for the density of states): 44 s on 16 vCPUs (AMD EPYC).", "Together these used 30 vCPU-minutes."]}}